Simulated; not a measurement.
{"formula": "MnRu5Si4", "space_group": "P4/mmm", "property": "electric field gradients and quadrupole couplings", "method": {"name": "r²SCAN", "program": "dft", "known_error": "In our tests on 74 crystals, none a known magnet or with a U, 83 quadrupole couplings lay typically 10% from the measured ones, but small ones can be far off, and in four salts with nearly degenerate d orbitals Fe's Mössbauer splittings were mostly 1.6 to 3 times too large."}, "notes": ["The gradients are for atoms at rest. Vzz is the tensor's principal value of largest size. A coupling is the size of eQVzz/h, for the isotope's tabulated quadrupole moment Q (Stone, IAEA, INDC(NDS)-0833, 2021). A site's number counts its element's sites in the structure's order.", "The gradients are those of the magnetic state, whose order, uneven filling of the orbitals or slight distortion can give a site a gradient or an asymmetry that the structure's symmetry forbids. Where it makes a site's atoms differ, the largest is given. An NQR line leaves out the hyperfine field of that order, which would split it.", "The remaining notes are on the crystal's structure and ground state.", "r²SCAN can give a metal moments that are too large, or that the real one lacks, and can choose the wrong order."], "caution": "The crystal's structure or ground state is in some doubt; see the notes after the results.", "values": {"sites": {"Mn": {"Vzz_1e21_V_per_m2": 1.72, "asymmetry": 0.1, "Vzz_axis": "along c", "isotope": "55Mn", "quadrupole_coupling_size_MHz": 13.8, "highest_NQR_line_MHz": 4.12}, "Ru1": {"Vzz_1e21_V_per_m2": -1.55, "asymmetry": 0.0, "isotope": "101Ru", "quadrupole_coupling_size_MHz": 17.3, "highest_NQR_line_MHz": 5.19}, "Ru2": {"Vzz_1e21_V_per_m2": 2.41, "asymmetry": 0.09, "isotope": "101Ru", "quadrupole_coupling_size_MHz": 26.8, "highest_NQR_line_MHz": 8.02}, "Ru3": {"Vzz_1e21_V_per_m2": -1.4, "asymmetry": 0.01, "isotope": "101Ru", "quadrupole_coupling_size_MHz": 15.6, "highest_NQR_line_MHz": 4.67}, "Si1": {"Vzz_1e21_V_per_m2": -0.5, "asymmetry": 0.11}, "Si2": {"Vzz_1e21_V_per_m2": 0.14, "asymmetry": 0.38}}}, "structure": {"cell": {"a": 2.916, "c": 14.809}, "sites": [["Mn", "1a", 0, 0, 0], ["Ru", "1d", 0.5, 0.5, 0.5], ["Ru", "2h", 0.5, 0.5, 0.112], ["Ru", "2h", 0.5, 0.5, 0.3051], ["Si", "2g", 0, 0, 0.201], ["Si", "2g", 0, 0, 0.4007]], "relaxed_in": "r²SCAN", "starting_structure": "a calculated one from the Alexandria database"}, "ground_state": {"method": "r²SCAN", "program": "dft", "energy_above_hull_meV_per_atom": 36, "magnetic_order": "antiferromagnetic"}, "notes_on_the_results": {"notes": ["By Löwdin's projections, Mn's d orbitals hold 5.52 electrons, and dxy + dx²−y² − (dxz + dyz)/2 − dz² is +0.01, with z along the axis of Vzz. These counts move charge from anions to cations, so they compare only between sites with like neighbours, and to about 0.03 electron. A positive imbalance makes Vzz more positive, but uneven p orbitals, which aren't counted, often outweigh it.", "At Ru1, Ru2, Ru3, Si1 and Si2, a coarser mesh of k-points may change the gradient by up to a quarter, or by 0.04 × 10²¹ V/m² where it is small.", "The remaining notes are on the crystal's structure and ground state.", "In its magnetic order, a distortion shifts atoms by up to 0.02 Å, which is averaged out in the structure that is given."]}, "run_times": {"this_property": ["r²SCAN single point with electric field gradients, 2 runs (40 atoms, spin-polarised): 70 s (120 k-points) and 2.1 min (225 k-points) on 16 vCPUs (AMD EPYC).", "r²SCAN single point (40 atoms, 192 k-points, spin-polarised): 2.9 min on 16 vCPUs (AMD EPYC).", "Together these used 99 vCPU-minutes."]}}